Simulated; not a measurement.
{"reaction": "BiH2(tBu) → BiH + isobutane", "what": "Reductive elimination of H–tBu from (tert-butyl)dihydridobismuth, in the gas", "ligands": {"tBu": "tert-butyl"}, "about": "Each species is calculated as one uncharged molecule in vacuum, in its lowest form found, whatever its form in a real solid, liquid or vapour. Molecules are chosen to fill series, and some have never been made.", "series": ["Reductive elimination of H–tBu from MH2(tBu), in the gas", "Reductive elimination of H–X from BiH2X, in the gas"], "method": {"program": "The DFT code, in Gaussian basis sets, with all electrons and scalar relativity (X2C).", "structures": "Shapes, conformers and spins were searched with the learned potential OrbMol-v2. The lowest few of each spin were then relaxed in PBE0-D3(BJ), which also gave the harmonic vibrations. That used x2c-TZVPPall on C and H, and the energies' basis on other atoms.", "energies": "Single points on those structures, each with a search for lower electronic states, in x2c-TZVPPall (quadruple zeta from K on) with added diffuse functions, and with no counterpoise correction. Open shells are unrestricted, and so is a singlet where that lowers it. Each species has the spin that is lowest in ωB97M-V, which is the main method. ωB97M(2) is a double hybrid.", "CCSD(T)": "On restricted Hartree–Fock orbitals, in x2c-TZVPPall, plus MP2's change on going to x2c-QZVPPall with added diffuse functions. Hf to Hg instead have cc-pwCVTZ-PP and cc-pwCVQZ-PP, with core potentials. The valence is correlated, with any shells just under it, and the rest is frozen. It isn't extrapolated to a complete basis.", "thermal_terms": "An ideal gas at 1 bar, of rigid rotors with PBE0-D3(BJ)'s unscaled harmonic vibrations. The entropy of modes under about 100 cm⁻¹ is damped by Grimme's formula. Only one conformer counts, so entropies and free energies of floppy molecules are rough. All the methods share these terms, and the spin–orbit shift.", "charges_and_bond_orders": "Intrinsic charges and spin populations come from the DFT code's own form of intrinsic atomic orbitals, and bond orders are Wiberg–Mayer indices in similar orbitals.", "spin_orbit_coupling": "Its shift is that of self-consistent two-component PBE0, in a triple-zeta basis with spin–orbit core potentials on heavy atoms. A light degenerate radical has its first-order lowering instead, and a free F, Cl or Br atom has its hydride's shift plus that lowering (an atom's from the DFT code's built-in PBE atom)."}, "check_against_measurements": "This reaction counts as unchecked, as the check had too few cases like it. On 16 measured enthalpies of reductive elimination (of H2, CH4, SiH4 or a halogen, mostly from groups 13 and 14), ωB97M-V is off by a mean of 11 kJ/mol (3.7%), and passes the marks that were set beforehand.", "check_of_the_search": "Of 139 random reactions that were searched again, with 2.5 times the effort and other random starts, 0 of 263 species and 2 of 32 saddles came out over 4 kJ/mol lower. The largest fall in a barrier was 41 kJ/mol (13%). The reaction enthalpies moved by a mean of 0.1 kJ/mol (0.04%). That leaves out 1 whose repeat hadn't ended.", "doubts": ["BiH has a degenerate ground state, whose spin–orbit lowering (about 30 kJ/mol to first order) is treated only roughly, and may be missed in part or wholly. Every method shares that error."], "products_less_reactants": {"enthalpy_at_298_K_kJ_per_mol": {"ωB97M-V": -25.6, "PBE0-D3(BJ)": -18.4, "r²SCAN-D4": -25.1, "ωB97M(2)": -20.2, "CCSD(T)": -19.3}, "agreement": "The 5 values agree on its sign. They span 7 kJ/mol, or 28% of ωB97M-V's.", "its_parts_kJ_per_mol": {"ωB97M-V electronic energy": 8.4, "spin–orbit shift": -42.3, "PBE0-D3(BJ) zero-point energy": 6.4, "heating to 298 K": 1.9}, "PBE0-D3(BJ)_entropy_at_298_K_J_per_mol_K": 131, "ωB97M-V_Gibbs_energy_at_1_bar_kJ_per_mol": {"298 K": -65, "500 K": -91, "700 K": -116}, "D3(BJ)_dispersion's_part_of_PBE0's_value_kJ_per_mol": 14.6}, "barrier": {"path": "One step, in the reactant's spin, in which a hydrogen moves from the centre to the ligand, which leaves. No other mechanism was searched, and one may be faster. No saddle in the product's spin was searched, nor the crossing to it, so the real rate may be higher or lower by powers of ten.", "search": "It's the lowest found in 16 tries with the learned potential OrbMol-v2, refined in PBE0-D3(BJ). Only the potential's own saddle, which lies close by, was followed downhill to both sides.", "check_against_measurements": "This reaction counts as unchecked, as the check had too few cases like it. A check on 9 measured activation energies (of β-hydride elimination from alkyls of B, Al and Ga, and of the decay of SiH4, Si2H6 and GeH4) missed its marks, as only 5 gave a saddle in PBE0. With ωB97M-V added for such saddles, 9 of the same cases give one, and ωB97M-V is off by a mean of 10 kJ/mol (6.3%), and most on Si2H6, whose saddle lies under its products. Its changes between like molecules are 83% off, and too few are clear for a verdict.", "notes": ["The saddle is a singlet, and leads to products of that spin or to their complex. Reaching the triplet product needs a change of spin, and a saddle in that spin may lie lower."], "from_the_separate_reactants_to_the_saddle_without_tunnelling": {"enthalpy_at_298_K_kJ_per_mol": {"ωB97M-V": 148.1, "PBE0-D3(BJ)": 141.3, "r²SCAN-D4": 138.2, "ωB97M(2)": 145.8, "CCSD(T)": 143.3}, "agreement": "The 5 values agree on its sign. They span 10 kJ/mol, or 7% of ωB97M-V's.", "its_parts_kJ_per_mol": {"ωB97M-V electronic energy": 163.2, "spin–orbit shift": -12.2, "PBE0-D3(BJ) zero-point energy": -2.4, "heating to 298 K": -0.5}, "PBE0-D3(BJ)_entropy_at_298_K_J_per_mol_K": 4, "ωB97M-V_Gibbs_energy_at_1_bar_kJ_per_mol": {"298 K": 147, "500 K": 146, "700 K": 146}, "D3(BJ)_dispersion's_part_of_PBE0's_value_kJ_per_mol": 0.3}, "saddle_in_PBE0-D3(BJ)": {"imaginary_wavenumber_cm⁻¹": 1139, "breaking": [{"bond": "Bi–H", "length_Å": 1.801, "order": 0.69}, {"bond": "Bi–C", "length_Å": 2.613, "order": 0.63}], "forming": [{"bond": "C–H", "length_Å": 1.582, "order": 0.27}], "moving_hydrogen's_intrinsic_charge_e": 0.05, "centre's_intrinsic_charge_e": 0.04, "atoms_Å": "Bi 0.000 0.000 0.000; H -1.463 0.798 0.656; H 0.540 -0.222 1.704; C 0.314 -1.234 3.433; C -0.028 -1.667 2.012; C 0.970 -2.678 1.501; C -1.463 -2.144 1.959; H -0.345 -0.437 3.781; H 1.347 -0.894 3.528; H 0.180 -2.098 4.095; H 0.659 -3.110 0.550; H 1.069 -3.491 2.232; H 1.963 -2.240 1.375; H -1.601 -2.928 2.719; H -1.718 -2.556 0.984; H -2.165 -1.343 2.189"}}, "rates": {"method": "Transition-state theory for this one path, with no tunnelling or recrossing. It's capped where the step or its reverse would outrun the collisions of hard spheres 5 Å across. No saddle in the product's spin was searched, nor the crossing to it, so the real rate may be higher or lower by powers of ten. It's the forward rate alone, in the high-pressure limit, so a small molecule at a reactor's pressure can be far slower, and a surface far faster. The rates aren't checked against measurements, and an error of 10 kJ/mol changes one 8-fold at 300 °C. The methods share their entropies, whose error can be tenfold too, and isn't in the spread.", "200 °C": {"log10_of_the_rate_per_s": {"ωB97M-V": -3.1, "PBE0-D3(BJ)": -2.4, "r²SCAN-D4": -2.1, "ωB97M(2)": -2.9, "CCSD(T)": -2.6}, "spread_across_methods_in_powers_of_ten": 1.1, "in_ωB97M-V": {"set_by": "the saddle", "ΔH_kJ_per_mol": 147, "log10_of_the_prefactor_of_exp(−ΔH/RT)_per_s": 13.1}}, "300 °C": {"log10_of_the_rate_per_s": {"ωB97M-V": -0.2, "PBE0-D3(BJ)": 0.4, "r²SCAN-D4": 0.7, "ωB97M(2)": 0.0, "CCSD(T)": 0.2}, "spread_across_methods_in_powers_of_ten": 0.9, "in_ωB97M-V": {"set_by": "the saddle", "ΔH_kJ_per_mol": 146, "log10_of_the_prefactor_of_exp(−ΔH/RT)_per_s": 13.1}}, "400 °C": {"log10_of_the_rate_per_s": {"ωB97M-V": 1.8, "PBE0-D3(BJ)": 2.3, "r²SCAN-D4": 2.6, "ωB97M(2)": 2.0, "CCSD(T)": 2.2}, "spread_across_methods_in_powers_of_ten": 0.8, "in_ωB97M-V": {"set_by": "the saddle", "ΔH_kJ_per_mol": 146, "log10_of_the_prefactor_of_exp(−ΔH/RT)_per_s": 13.1}}}, "species": [{"species": "BiH2(tBu)", "name": "(tert-butyl)dihydridobismuth", "formula": "C4H11Bi", "spin": "singlet", "starts_relaxed": {"by the learned potential": 24, "by DFT, until clearly higher": 1}, "in_PBE0-D3(BJ)": {"bonds_to_the_centre": [{"ligand": "H", "count": 2, "distances_Å": {"Bi–H": 1.791}, "bond_order": 0.97, "relaxed_force_constant_N_per_m": 193, "ligand's_intrinsic_charge_e": -0.12}, {"ligand": "tBu", "count": 1, "distances_Å": {"Bi–C": 2.294}, "bond_order": 0.89, "relaxed_force_constant_N_per_m": 153, "ligand's_intrinsic_charge_e": -0.15}], "angles_degrees": {"C–Bi–H": [93], "H–Bi–H": [91]}, "centre's_charge_e": {"intrinsic": 0.38, "Bader": 0.83}, "dipole_moment_D": 1.06, "highest_filled_level_eV": -6.62, "orbital_gap_eV": 6.07, "zero_point_energy_kJ_per_mol": 349.8, "entropy_at_298_K_J_per_mol_K": 376, "strongest_harmonic_infrared_bands_[cm⁻¹,km/mol]": [[561, 46], [1180, 49], [1810, 460], [3002, 69], [3010, 110]], "atoms_Å": "Bi 0.000 0.000 0.000; H -0.976 1.132 0.986; H 1.510 0.719 0.638; C 0.248 -1.026 2.986; C -0.041 -1.622 1.622; C 1.015 -2.650 1.251; C -1.426 -2.245 1.590; H -0.492 -0.274 3.265; H 1.233 -0.559 3.024; H 0.223 -1.817 3.748; H 0.835 -3.090 0.267; H 1.008 -3.470 1.980; H 2.019 -2.221 1.253; H -1.487 -3.056 2.327; H -1.664 -2.676 0.614; H -2.205 -1.520 1.841"}}, {"species": "BiH", "name": "bismuth monohydride", "formula": "HBi", "spin": "triplet", "⟨S²⟩_in_ωB97M-V": 2.005, "spins_tried": ["singlet", "triplet"], "starts_relaxed": {"by the learned potential": 18, "by DFT, until clearly higher": 2}, "in_PBE0-D3(BJ)": {"bonds_to_the_centre": [{"ligand": "H", "count": 1, "distances_Å": {"Bi–H": 1.792}, "bond_order": 0.99, "relaxed_force_constant_N_per_m": 194, "ligand's_intrinsic_charge_e": -0.09}], "centre's_charge_e": {"intrinsic": 0.09, "Bader": 0.29}, "centre's_intrinsic_spin_population": 2.06, "dipole_moment_D": 0.66, "highest_filled_level_eV": -6.15, "orbital_gap_eV": 3.42, "zero_point_energy_kJ_per_mol": 10.8, "entropy_at_298_K_J_per_mol_K": 214, "strongest_harmonic_infrared_bands_[cm⁻¹,km/mol]": [[1811, 232]], "atoms_Å": "Bi 0.000 0.000 0.000; H -0.210 0.771 1.604"}}, {"species": "isobutane", "name": "isobutane", "formula": "C4H10", "smiles": "CC(C)C", "spin": "singlet"}], "run_times": ["search over shapes, conformers and spins, with the learned potential OrbMol-v2, 3 runs (2 to 16 atoms): 14 to 45 s each on 4 vCPUs (AMD EPYC).", "PBE0-D3(BJ) relaxations and vibrations, in the DFT code (16 atoms): 117 s on 8 vCPUs (AMD EPYC).", "single points in four functionals, with PBE0's charges and bond orders, in the DFT code, 2 runs (16 atoms): 97 to 163 s each on 8 vCPUs (AMD EPYC).", "PBE0-D3(BJ) relaxations and vibrations, in the DFT code, 2 runs (2 to 14 atoms): 44 to 52 s each on 4 vCPUs (AMD EPYC).", "single points in four functionals, with PBE0's charges and bond orders, in the DFT code, 2 runs (2 to 14 atoms): 19 to 52 s each on 4 vCPUs (AMD EPYC).", "PBE0 single points without and with spin–orbit coupling, in the DFT code, 4 runs (2 to 16 atoms): 5 to 20 s each on 4 vCPUs (AMD EPYC).", "CCSD(T) in a triple-zeta basis, and MP2 in a quadruple-zeta one, in the DFT code, 3 runs (14 to 16 atoms): 26 to 144 s each on 16 vCPUs (AMD EPYC).", "CCSD(T) in a triple-zeta basis, and MP2 in a quadruple-zeta one, in the DFT code (2 atoms): 8 s on 4 vCPUs (AMD EPYC).", "search for the saddle point, with the learned potential OrbMol-v2 (16 atoms): 195 s on 4 vCPUs (AMD EPYC).", "PBE0-D3(BJ) saddle search and vibrations, in the DFT code (16 atoms): 205 s on 8 vCPUs (AMD EPYC)."]}